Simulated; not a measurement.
{"formula": "Cu2PuBr6", "space_group": "P2_1/c", "property": "refractive index and optical absorption", "method": {"name": "r²SCAN+rVV10 by independent particles, moved to HSE06's gap, without excitons, local fields, phonons or spin–orbit coupling", "program": "dft", "known_error": "We have no test on magnets, and in our tests on 54 other crystals with direct gaps over 1.2 eV, it missed the refractive index measured below the gap by 3% on average."}, "notes": ["Spin–orbit coupling, which is left out, splits a partly filled f shell, and may change the gap and this spectrum markedly.", "The onsets share the error of HSE06's gap. We have no test on such magnets, and in our tests on four magnetic dioxides of actinides HSE06 missed the measured gap by 0.3 eV on average.", "Coordinates of k are in the reciprocal axes of the conventional cell.", "The remaining notes are on the crystal's structure and ground state.", "r²SCAN binds monovalent Cu in halides too weakly against divalent Cu and the metal, by 0.3 to 0.5 eV for each Cu atom in our tests against measurement. So it makes the real CuCl, CuBr and CuI unstable, and halides with less Cu too stable.", "A partly filled 5f shell has several states in r²SCAN, and a calculation can end in one that is up to 0.1 eV per atom above the lowest, with another gap and another ranking of the magnetic orders.", "r²SCAN puts the filled 5f levels of plutonium too high and the empty ones too low, so the real gap may be much wider than r²SCAN's, as it was by 1.5 to 2 eV in our tests of three dioxides.", "r²SCAN+rVV10 can choose the wrong magnetic order, or give one to a crystal that really has none."], "caution": "Some of these results are doubtful; see the notes after them.", "structure": {"cell": {"a": 6.407, "b": 6.672, "c": 13.341, "beta": 117.46}, "sites": [["Cu", "4e", 0.546, 0.1479, 0.1502], ["Pu", "2a", 0, 0, 0], ["Br", "4e", 0.0632, 0.6717, 0.3253], ["Br", "4e", 0.2587, 0.1686, 0.4978], ["Br", "4e", 0.4129, 0.6814, 0.6676]], "relaxed_in": "r²SCAN+rVV10", "starting_structure": "a calculated one from the Alexandria database"}, "values": {"refractive_index_at_long_wavelengths": 2.43, "electronic_permittivity": 5.9, "refractive_index_at_589_nm": 2.11, "refractive_index_at_589_nm_by_polarisation": {"at 13° from c": 1.77, "along b": 2.03, "at 41° from a": 2.52}, "birefringence_at_long_wavelengths": 0.349, "birefringence_at_589_nm": 0.744, "abbe_number": null, "onset_of_direct_absorption_at_1_per_μm_eV": 1.31, "onset_above_band_gap_eV": 0.02, "onset_of_direct_absorption_at_10_per_μm_eV": 1.4, "direct_absorption_at_589_nm_per_μm": 21, "efficiency_of_an_ideal_solar_cell_0.5_μm_thick_by_direct_absorption_percent": 32.6}, "ground_state": {"method": "r²SCAN+rVV10", "program": "dft", "energy_above_hull_meV_per_atom": 23, "magnetic_order": "ferromagnetic"}, "notes_on_the_results": {"notes": ["Every transition is moved up by 0.99 eV, which makes the least direct gap 1.31 eV, as in HSE06. That is also its band gap, to within 0.02 eV.", "The transition across r²SCAN+rVV10's least direct gap, at the zone-boundary point k = (0.5, 0, 0), is weak: its Kane energy 2|p|²/m is 0.02 eV, as a mean over polarisations. That is summed over the 3 transitions within about 0.03 eV of the lowest. No transition at that point up to 3.0 eV higher has a mean Kane energy of 1 eV. But absorption is strong just above that gap, so the transition across the least direct gap doesn't describe the edge.", "The polarisations' onsets lie close together: their spread, from where one reaches 1 per μm to where all do, is 0.01 eV.", "Up to 8 eV, the mean ε₂, smoothed by 0.1 eV, has peaks of 5.5 at 1.8 eV, 2.8 at 4.8 eV and 2.8 at 6.0 eV.", "Light of 589 nm lies above the direct gap, so the index there is the real part of a complex one, which we haven't tested and which can change fast with the wavelength. The mean index doesn't rise from 656 nm to 486, where it is 2.00 and 1.79, so it has no Abbe number.", "Sunlight (AM1.5G) offers 35.9 mA/cm² above the band gap of 1.30 eV, of which a film 500 nm thick on a mirror, with no reflection at its front, absorbs 35.4. With only the radiative loss of a perfect absorber with that gap, a film's efficiency would be 32.6%. That is as uncertain as the absorption near the edge.", "The shift exceeds the gap that it corrects, so the strength of the absorption near the edge is uncertain. Where that absorption is strong, the index is uncertain too, even at long wavelengths. In a magnet one shift for all transitions is crude, and those within an ion's own shell, which colour many such crystals, are missing. With Pu, spin–orbit coupling could lower the edge by anything from almost nothing to about 1.2 eV, and no value from this spectrum is corrected for that. If p, d or f levels of Pu form a band edge, spin–orbit coupling mixes them, which can brighten a weak or forbidden transition, though not one that parity forbids. r²SCAN+rVV10 misplaces the f levels of Pu, so the transitions from or to them are unreliable.", "The remaining notes are on the crystal's structure and ground state.", "The crystal's relaxation moved far from the starting structure.", "The crystal's strongest bonds, judged by their lengths, formed chains before its relaxation, and now form a three-dimensional network.", "The ground state's moments on plutonium are the spins alone, without the orbital moments that spin–orbit coupling brings. The real moments on plutonium, and their order, may be quite different, or they may vanish."]}, "run_times": {"this_property": ["HSE06 single point with band energies (18 atoms, 18 k-points, bands at 7 k-points, spin-polarised): 19 min on 16 vCPUs (Intel Xeon).", "HSE06 single point with band energies (18 atoms, 18 k-points, bands at 7 k-points, spin-polarised): 31 min on 32 vCPUs (Intel Xeon).", "PBEsol+U single point, 2 runs (18 atoms, 8 k-points, spin-polarised): 28 to 72 s each on 4 vCPUs (Intel Xeon).", "PBEsol+U search for the lowest filling of the orbitals (18 atoms, 8 k-points, spin-polarised, light settings): 67 s on 4 vCPUs (AMD EPYC).", "r²SCAN+rVV10 single point with independent-particle optics, 2 runs (18 atoms, 72 k-points, spin-polarised): 6.0 min (1 k-point for the optics, 48 empty bands) and 38 min (114 empty bands, k·p interpolation between the k-points) on 16 vCPUs (Intel Xeon).", "Together these used 33 vCPU-hours."]}}